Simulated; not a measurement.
{"formula": "BaLuGe4N7", "space_group": "P6_3mc", "property": "refractive index and optical absorption", "method": {"name": "r²SCAN by independent particles, moved to HSE06's gap, without excitons, local fields, phonons or spin–orbit coupling", "program": "dft", "known_error": "In our tests on 54 crystals with direct gaps over 1.2 eV, it missed the refractive index measured below the gap by 3% on average, while Abbe numbers were about a quarter too high, and absorption near the edge was often only half the measured."}, "notes": ["The onsets share the error of HSE06's gap. In our tests on 150 semiconductors to which it gave 1 to 4 eV, HSE06 missed the measured gap by 0.3 eV on average, and was up to about 1 eV too narrow in ionic ones.", "The remaining notes are on the crystal's structure and ground state.", "The gap in r²SCAN is typically 20 to 30% too narrow, by our tests."], "values": {"refractive_index_at_long_wavelengths": 2.27, "electronic_permittivity": 5.15, "refractive_index_at_589_nm": 2.34, "refractive_index_at_589_nm_by_polarisation": {"across c": 2.33, "along c": 2.36}, "birefringence_at_long_wavelengths": 0.019, "birefringence_at_589_nm": 0.025, "abbe_number": 24, "onset_of_direct_absorption_at_1_per_μm_eV": 3.3, "onset_above_band_gap_eV": 0.32, "onset_of_direct_absorption_at_10_per_μm_eV": 4.92, "direct_absorption_at_589_nm_per_μm": 0, "efficiency_of_an_ideal_solar_cell_0.5_μm_thick_by_direct_absorption_percent": 2.1}, "structure": {"cell": {"a": 6.245, "c": 10.192}, "sites": [["Ba", "2b", "1/3", "2/3", 0], ["Lu", "2b", "1/3", "2/3", 0.3733], ["Ge", "2a", 0, 0, 0.4476], ["Ge", "6c", 0.1735, 0.8265, 0.6836], ["N", "2a", 0, 0, 0.2555], ["N", "6c", 0.1597, 0.8403, 0.5043], ["N", "6c", 0.4947, 0.5053, 0.7425]], "relaxed_in": "r²SCAN", "starting_structure": "a guess, made by putting other elements into another crystal's structure, and relaxing or resizing it with learned potentials"}, "ground_state": {"method": "r²SCAN", "program": "dft", "energy_above_hull_meV_per_atom": 0, "magnetic_order": "none"}, "notes_on_the_results": {"notes": ["Every transition is moved up by 0.87 eV, which makes the least direct gap 2.98 eV, as in HSE06. That is also its band gap.", "The transition across r²SCAN's least direct gap, at Γ, is forbidden or nearly so: its Kane energy 2|p|²/m is under 0.01 eV. The first transition at that point whose mean Kane energy is 1 eV or more lies 0.20 eV higher.", "Direct absorption that is under 1 per μm, but can still matter in a thick piece, begins at the least direct gap of 2.98 eV.", "Some polarisation reaches 1 per μm at 3.24 eV, and at 3.45 eV all of them do, a spread of 0.21 eV. By axis, it is first reached at 3.24 eV across c and 3.45 eV along c.", "Up to 10 eV, the mean ε₂, smoothed by 0.1 eV, has peaks of 6.9 at 7.1 eV, 7.0 at 8.5 eV and 6.4 at 9.5 eV.", "Sunlight (AM1.5G) offers 2.0 mA/cm² above the band gap of 2.98 eV, of which a film 500 nm thick on a mirror, with no reflection at its front, absorbs 0.9. With only the radiative loss of a perfect absorber with that gap, a film's efficiency would be 2.1%."]}, "run_times": {"this_property": ["HSE06 single point with band energies (26 atoms, 48 k-points, bands at 4 k-points): 99 s on 16 vCPUs (Intel Xeon).", "r²SCAN single point with independent-particle optics (26 atoms, 75 k-points, 222 bands, k·p interpolation between the k-points): 3.5 min on 4 vCPUs (Intel Xeon).", "r²SCAN single point with independent-particle optics (26 atoms, 75 k-points, 1 k-point for the optics, 57 empty bands): 85 s on 4 vCPUs (Intel Xeon).", "Together these used 46 vCPU-minutes."]}}